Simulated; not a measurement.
{"material": "amorphous SiO₂/largely crystalline HfO₂ with an oxide layer of 50% La and 50% Nb, at 10.9×10¹⁴ cations/cm²", "family": "thinner and thicker dipole layers between amorphous silica and largely crystalline hafnia", "design": {"dopant": "La", "codopant": "Nb", "share": 50, "cations": 12}, "added_cations_1e14_per_cm2": {"La": 5.44, "Nb": 5.44}, "method": "Learned potentials made this structure. NEP89 quenched the two films, and PET-MAD relaxed them, and then, with every mass set to 25 u, melted the middle of the stack at 5000 K, held it at 3200 K for 4.5 ps, cooled it to 1400 K in 9 ps and then to 100 K, and relaxed it. r²SCAN at 500 eV (PAW, Γ point, dipole correction) then relaxed it for up to 12 steps, towards 0.12 eV/Å. Atoms tagged 0 stayed where the potentials put them, and those tagged 2 moved as one body. The undoped stacks' and crystalline oxides' values were calculated beforehand in the DFT code, with the same PAW files. A threshold shift is the vacuum step of a blank, which is the same stack with a layer of HfO₂, less this stack's. The blank's layer has as many cations as this one. What HSE06 adds to the blank is taken from a blank with eight. No cell was tested for whether bonds still join the silica to the hafnia.", "check_against_measurements": "At this dose the method failed its check. With La, Al and Y, mean shifts from the blank were 0.37 V off, where predicting no shift gives 0.29, though the three came out in the measured order. From the stack with no layer, which wasn't the check's zero, they were 0.20 V off. The measured values were interpolated or scaled from other doses, and the other elements and quantities are unchecked at this one. Measured with La alone, in other stacks: −55 mV for each 10¹⁴/cm² (Suarez-Segovia et al., IEEE Electron Device Letters), and −0.35 V from a cap of unknown dose (Sato et al., VLSI Symposium 2008). No measured shift was compared for Nb.", "limits": "There is no silicon channel, gate metal or fixed charge, and the layer was put at the interface by hand. The potentials have no explicit long-range electrostatics. PET-MAD's energies favour large dipoles more than r²SCAN's do, so it probably exaggerates differences between layers. The slab's free faces can set its gap. The melt's height is fixed by an assumed volume for each oxide, which the added thickness mostly repeats.", "note": "This is one small glass. Its step scatters from glass to glass by 0.6 to 1.2 V, depending on the layer, so only the mean of many is a prediction. A state's shares are as the DFT code divides it among the atoms, and another division would give other shares.", "zero_of_the_shifts": "The blank only adds HfO₂ to HfO₂, which should shift nothing, yet its vacuum step lies 0.41 ± 0.05 V from that of the stack with no layer, for an unknown cause. So the zero of these shifts is unsure by about that much, and those from the blank were mostly more negative than the measured ones.", "threshold_shift_of_all_cells_V": {"mean": -0.447, "standard_error": 0.075, "cells": 128, "mean_from_the_stack_with_no_layer": -0.037}, "r2SCAN": {"vacuum_step_hafnia_less_silica_eV": -1.23, "slab_gap_eV": 3.705, "highest_filled_state_shares": {"O": 0.95, "Si": 0.0, "Hf": 0.02, "Nb": 0.01, "La": 0.02}, "lowest_empty_state_shares": {"O": 0.32, "Si": 0.0, "Hf": 0.08, "Nb": 0.59, "La": 0.02}, "threshold_shift_V": -0.208, "largest_force_left_eV_per_angstrom": 0.084, "dopants": {"La": {"effective_coordination_number": 5.66, "oxygen_bond_angstrom": 2.454, "share_of_its_oxygens_on_Si": 0.28, "share_of_its_oxygens_on_Hf": 0.55}, "Nb": {"effective_coordination_number": 4.87, "oxygen_bond_angstrom": 1.937, "share_of_its_oxygens_on_Si": 0.1, "share_of_its_oxygens_on_Hf": 0.7}}, "Si_O_Si_bridges": 44, "oxygens_on_one_Si": 8, "O_O_bonds": 0}, "structure_from_the_learned_potentials": {"cell_angstrom": [10.5, 10.5, 31.0], "elements": "O Si Si O O Si Si O O Si O O O O O O Si Si O O O O O Si O O O O O Si O O Si Si Si O O O O O Si O Si O O Si O Si O O O O O O Si Si Si O Si O Si O O O O O Si Si Si O O O O O Hf O O O O O Hf O Hf O Hf O O O O Hf O O O O O Hf O Hf Hf O Hf O O Hf Hf O O O O Hf O O Hf O O Hf Hf O Hf Hf O Hf Hf O O O Hf O O O O Hf O Hf O O Hf Hf O O O O O O Nb La O O O O O O O O Nb O La O O O O Nb O O O La La La O La O Nb O O O O Nb O O Nb", "tags": "100010010110110111110011000011111010011100101100100110011100101100100111222212212121221211222221122221211212112212211212111111212112211222111111111111111111111111111111111111111111", "positions_angstrom": [[1.865, 1.998, 10.599], [0.858, 0.258, 6.442], [0.683, 7.931, 6.094], [0.767, 7.976, 7.724], [5.572, 0.772, 13.798], [5.648, 7.048, 6.349], [1.409, 3.101, 6.507], [3.26, 4.778, 14.469], [6.904, 7.275, 5.296], [6.273, 2.055, 13.085], [0.581, 7.397, 12.421], [8.52, 2.298, 7.97], [5.419, 2.241, 11.671], [6.496, 1.467, 9.507], [2.857, 6.079, 7.814], [2.344, 10.417, 12.152], [0.352, 6.07, 11.57], [5.059, 1.544, 10.236], [6.988, 9.369, 9.398], [2.115, 9.025, 9.93], [10.346, 3.455, 6.249], [1.143, 9.414, 5.56], [10.474, 1.351, 12.221], [8.466, 9.397, 10.162], [4.306, 6.373, 5.693], [8.108, 4.556, 6.748], [7.948, 8.412, 7.381], [8.141, 2.042, 5.496], [0.913, 0.505, 15.937], [7.639, 2.577, 9.286], [7.897, 1.956, 12.907], [1.167, 6.27, 10.115], [4.105, 6.112, 14.047], [8.178, 8.204, 5.76], [4.793, 6.925, 11.262], [1.36, 10.481, 7.965], [1.685, 6.778, 5.566], [4.067, 2.336, 9.231], [8.398, 0.099, 11.216], [4.256, 8.472, 11.7], [8.206, 0.493, 6.05], [6.148, 6.028, 7.497], [8.935, 1.525, 11.732], [6.993, 0.261, 7.145], [9.208, 5.701, 11.417], [3.219, 9.599, 11.003], [1.627, 2.932, 8.094], [8.802, 3.104, 6.573], [9.91, 9.484, 9.407], [5.395, 8.51, 7.078], [6.852, 3.969, 8.999], [6.408, 6.609, 11.08], [3.941, 6.693, 9.928], [9.749, 0.4, 6.564], [2.838, 5.842, 6.22], [2.554, 2.88, 9.431], [8.023, 6.556, 10.659], [4.273, 5.96, 12.424], [6.639, 9.308, 7.813], [1.596, 1.596, 5.874], [1.616, 1.443, 12.108], [2.412, 4.269, 5.934], [4.333, 0.104, 10.39], [8.69, 2.6, 10.529], [9.667, 7.594, 5.571], [8.064, 9.692, 5.055], [2.617, 5.896, 9.423], [0.899, 9.18, 8.815], [7.376, 5.182, 8.065], [8.19, 6.136, 9.094], [8.504, 8.045, 11.001], [2.794, 4.381, 9.911], [4.544, 6.58, 24.133], [4.213, 8.33, 25.944], [3.065, 10.08, 25.518], [7.022, 4.83, 25.898], [6.326, 1.391, 22.339], [9.466, 8.333, 25.941], [7.065, 10.083, 23.939], [5.761, 4.832, 22.266], [0.401, 1.33, 24.412], [8.881, 4.737, 18.972], [5.658, 4.829, 24.42], [6.4, 9.4, 16.455], [3.068, 3.08, 25.516], [1.77, 4.835, 25.894], [8.32, 4.988, 21.812], [7.071, 6.574, 23.937], [0.876, 3.476, 20.066], [4.276, 8.814, 20.579], [4.541, 3.08, 24.125], [4.539, 10.083, 24.134], [9.792, 6.584, 24.128], [1.769, 1.33, 25.884], [9.466, 4.835, 25.945], [1.477, 9.968, 21.781], [5.89, 3.07, 20.136], [8.321, 6.58, 25.521], [5.656, 1.332, 24.423], [9.464, 1.326, 25.94], [8.319, 3.081, 25.526], [5.825, 8.265, 22.056], [1.816, 3.084, 23.932], [1.814, 3.172, 21.891], [1.754, 3.513, 18.059], [7.071, 3.081, 23.94], [1.763, 8.421, 16.898], [9.792, 3.084, 24.136], [6.334, 4.66, 17.327], [7.041, 3.167, 21.817], [9.785, 10.08, 24.123], [7.024, 8.33, 25.89], [8.469, 9.019, 16.713], [1.816, 10.077, 23.931], [1.82, 6.58, 23.932], [4.126, 1.609, 19.683], [6.997, 6.56, 21.739], [4.21, 1.335, 25.944], [4.434, 4.656, 20.543], [3.068, 6.579, 25.519], [5.349, 1.32, 17.957], [2.404, 10.314, 17.14], [1.875, 6.706, 21.709], [3.652, 2.688, 21.307], [0.517, 4.734, 22.331], [5.471, 0.02, 20.236], [0.406, 4.834, 24.417], [3.004, 8.388, 22.086], [1.772, 8.332, 25.888], [3.044, 0.079, 20.725], [0.477, 8.2, 22.316], [8.319, 10.08, 25.52], [7.022, 1.334, 25.899], [2.596, 7.183, 18.239], [6.162, 5.826, 19.967], [4.212, 4.826, 25.939], [0.405, 8.334, 24.413], [5.654, 8.331, 24.42], [3.798, 9.355, 18.473], [2.969, 4.99, 21.879], [10.378, 2.509, 17.74], [8.649, 2.672, 20.727], [9.618, 8.375, 18.271], [0.877, 1.362, 22.289], [1.25, 4.271, 14.253], [7.626, 2.692, 18.298], [8.783, 0.496, 16.27], [5.98, 3.32, 14.074], [8.372, 7.825, 20.977], [0.135, 6.292, 20.432], [1.935, 3.25, 16.061], [3.577, 6.708, 20.116], [2.531, 1.471, 18.351], [2.267, 2.313, 13.302], [6.103, 6.4, 18.056], [4.412, 6.773, 17.399], [7.554, 10.172, 21.456], [10.125, 9.961, 20.68], [1.555, 8.259, 19.86], [9.222, 8.327, 15.136], [0.958, 4.776, 12.407], [10.066, 8.187, 20.029], [5.599, 6.366, 14.644], [10.316, 3.029, 14.49], [3.613, 3.725, 18.94], [0.894, 8.132, 14.487], [3.942, 2.374, 15.028], [5.057, 9.084, 14.521], [1.678, 5.506, 17.988], [7.455, 4.938, 15.226], [5.954, 8.243, 19.168], [9.718, 4.478, 20.523], [7.649, 10.423, 18.718], [0.53, 5.744, 14.958], [3.296, 7.504, 14.37], [7.473, 7.075, 17.021], [5.925, 9.991, 18.22], [3.689, 0.028, 15.701], [8.322, 3.118, 16.191], [10.033, 1.877, 16.038]]}, "structure_after_r2SCAN": {"cell_angstrom": [10.5, 10.5, 31.0], "elements": "O Si Si O O Si Si O O Si O O O O O O Si Si O O O O O Si O O O O O Si O O Si Si Si O O O O O Si O Si O O Si O Si O O O O O O Si Si Si O Si O Si O O O O O Si Si Si O O O O O Hf O O O O O Hf O Hf O Hf O O O O Hf O O O O O Hf O Hf Hf O Hf O O Hf Hf O O O O Hf O O Hf O O Hf Hf O Hf Hf O Hf Hf O O O Hf O O O O Hf O Hf O O Hf Hf O O O O O O Nb La O O O O O O O O Nb O La O O O O Nb O O O La La La O La O Nb O O O O Nb O O Nb", "tags": "100010010110110111110011000011111010011100101100100110011100101100100111222212212121221211222221122221211212112212211212111111212112211222111111111111111111111111111111111111111111", "positions_angstrom": [[1.819, 1.995, 10.591], [0.858, 0.258, 6.442], [0.683, 7.931, 6.094], [0.767, 7.976, 7.724], [5.32, 0.87, 13.822], [5.648, 7.048, 6.349], [1.409, 3.101, 6.507], [2.979, 4.747, 14.38], [6.904, 7.275, 5.296], [6.096, 2.074, 13.054], [0.458, 7.295, 12.248], [8.52, 2.298, 7.97], [5.348, 2.187, 11.586], [6.467, 1.445, 9.434], [2.857, 6.079, 7.814], [2.34, 10.42, 12.105], [0.256, 5.932, 11.455], [5.029, 1.489, 10.159], [6.972, 9.344, 9.395], [2.095, 8.981, 9.918], [10.346, 3.455, 6.249], [1.143, 9.414, 5.56], [10.389, 1.271, 12.181], [8.448, 9.354, 10.166], [4.306, 6.373, 5.693], [8.108, 4.556, 6.748], [7.948, 8.412, 7.381], [8.141, 2.042, 5.496], [0.295, 0.423, 15.66], [7.612, 2.561, 9.274], [7.735, 1.856, 12.913], [1.084, 6.13, 10.006], [3.77, 6.104, 13.969], [8.178, 8.204, 5.76], [4.717, 6.885, 11.25], [1.36, 10.481, 7.965], [1.685, 6.778, 5.566], [4.016, 2.249, 9.159], [8.33, 0.038, 11.232], [4.205, 8.454, 11.692], [8.206, 0.493, 6.05], [6.148, 6.028, 7.497], [8.828, 1.474, 11.752], [6.993, 0.261, 7.145], [9.1, 5.604, 11.352], [3.194, 9.585, 10.957], [1.627, 2.932, 8.094], [8.802, 3.104, 6.573], [9.905, 9.455, 9.431], [5.395, 8.51, 7.078], [6.852, 3.969, 8.999], [6.33, 6.554, 11.064], [3.865, 6.714, 9.913], [9.749, 0.4, 6.564], [2.838, 5.842, 6.22], [2.543, 2.856, 9.43], [7.948, 6.521, 10.64], [4.127, 5.925, 12.374], [6.639, 9.308, 7.813], [1.596, 1.596, 5.874], [1.534, 1.418, 12.087], [2.412, 4.269, 5.934], [4.33, 0.03, 10.306], [8.613, 2.556, 10.553], [9.667, 7.594, 5.571], [8.064, 9.692, 5.055], [2.588, 5.846, 9.404], [0.899, 9.18, 8.815], [7.376, 5.182, 8.065], [8.165, 6.171, 9.065], [8.434, 8.001, 11.008], [2.864, 4.347, 9.899], [3.775, 6.56, 23.873], [3.445, 8.31, 25.684], [2.296, 10.06, 25.258], [6.253, 4.81, 25.638], [5.567, 1.384, 22.078], [8.698, 8.313, 25.681], [6.296, 10.064, 23.679], [5.004, 4.811, 22.008], [-0.368, 1.31, 24.152], [8.207, 4.665, 18.668], [4.889, 4.81, 24.16], [5.805, 9.27, 16.254], [2.299, 3.06, 25.256], [1.001, 4.816, 25.634], [7.566, 4.99, 21.51], [6.302, 6.554, 23.677], [0.143, 3.435, 19.809], [3.549, 8.792, 20.334], [3.772, 3.06, 23.865], [3.771, 10.063, 23.874], [9.023, 6.564, 23.868], [1.0, 1.31, 25.624], [8.697, 4.816, 25.685], [0.756, 9.956, 21.523], [5.176, 3.03, 19.891], [7.552, 6.561, 25.261], [4.887, 1.313, 24.163], [8.695, 1.306, 25.68], [7.55, 3.062, 25.266], [5.088, 8.244, 21.799], [1.047, 3.064, 23.672], [1.058, 3.135, 21.632], [1.106, 3.459, 17.83], [6.302, 3.061, 23.68], [1.161, 8.396, 16.649], [9.023, 3.064, 23.876], [5.659, 4.56, 17.078], [6.305, 3.154, 21.561], [9.016, 10.061, 23.863], [6.256, 8.31, 25.63], [7.858, 8.831, 16.43], [1.047, 10.058, 23.671], [1.051, 6.56, 23.672], [3.461, 1.568, 19.457], [6.247, 6.544, 21.47], [3.441, 1.315, 25.684], [3.673, 4.627, 20.311], [2.299, 6.56, 25.259], [4.686, 1.288, 17.677], [1.787, 10.32, 16.871], [1.153, 6.7, 21.468], [2.9, 2.675, 21.038], [-0.273, 4.661, 22.075], [4.785, -0.023, 19.98], [-0.362, 4.815, 24.157], [2.269, 8.37, 21.853], [1.004, 8.312, 25.628], [2.36, 0.059, 20.518], [-0.275, 8.183, 22.05], [7.55, 10.06, 25.26], [6.253, 1.315, 25.639], [1.884, 7.134, 18.019], [5.418, 5.775, 19.708], [3.443, 4.806, 25.679], [-0.364, 8.314, 24.153], [4.885, 8.312, 24.16], [3.128, 9.33, 18.247], [2.188, 4.958, 21.629], [9.811, 2.378, 17.428], [7.92, 2.644, 20.488], [8.981, 8.351, 18.038], [0.131, 1.335, 22.037], [0.979, 4.133, 14.151], [6.968, 2.586, 18.098], [8.172, 0.279, 15.938], [5.77, 3.41, 13.914], [7.634, 7.797, 20.712], [-0.588, 6.267, 20.193], [1.641, 3.235, 15.92], [2.853, 6.686, 19.905], [1.869, 1.414, 18.153], [2.098, 2.286, 13.311], [5.393, 6.291, 17.809], [3.685, 6.657, 17.206], [6.826, 10.159, 21.219], [9.396, 9.951, 20.444], [0.849, 8.238, 19.64], [8.618, 7.944, 14.943], [0.831, 4.636, 12.274], [9.35, 8.171, 19.816], [5.218, 6.414, 14.648], [9.958, 2.974, 14.359], [2.951, 3.693, 18.684], [0.392, 7.994, 14.334], [3.798, 2.458, 15.135], [4.506, 9.176, 14.282], [0.957, 5.461, 17.791], [7.106, 5.062, 15.15], [5.268, 8.188, 18.9], [9.002, 4.462, 20.258], [6.961, 10.437, 18.518], [0.222, 5.635, 14.776], [2.874, 7.459, 14.184], [6.878, 6.948, 16.906], [5.271, 9.92, 17.98], [3.147, 0.069, 15.51], [7.731, 2.974, 15.966], [9.361, 1.75, 15.756]]}, "run_times": ["melt and quench of 2 cells with the learned potential PET-MAD, 64 runs (180 atoms): 2,250 to 5,180 s each on 4 vCPUs (AMD EPYC, Intel Xeon).", "r²SCAN relaxation, 128 runs (180 atoms): 137 to 967 s each on 16 vCPUs (AMD EPYC, Intel Xeon).", "HSE06 single point, 4 runs (180 atoms): 591 to 1,078 s each on 16 vCPUs (AMD EPYC, Intel Xeon)."]}